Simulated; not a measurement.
{"formula": "Ni2Pd8Al", "space_group": "C2/m", "property": "relaxed structure and formation energy", "method": {"name": "r²SCAN", "program": "dft", "known_error": "On magnetic metals in our tests, it missed measured formation enthalpies by 0.08 eV per atom and volumes by 2% on average. Its competing phases and elements may have used any of our builds. Put on one zero, their energies agreed within 0.13 meV per atom in nine of ten, but about one magnetic run in fifty ended in another state."}, "notes": ["A learned potential took the relaxation's first steps, and DFT finished it. No distortion of lower symmetry was looked for, except any that an order of spins or orbitals brings, so the crystal may be unstable against one.", "The hull is built from a list of measured and predicted phases of these elements, in the same method. Most of those were relaxed by a learned potential and then loosely by DFT, which in a few left the potential's cell as it was.", "In our tests the cohesive energies of 22 transition metals missed by 0.4 eV per atom on average, and a compound carries its elements' errors in proportion.", "The states at the Fermi level are averaged over about 0.1 eV.", "A label such as Pd1 counts that element's sites, in the structure's order.", "The formation energy is relative to ferromagnetic fcc Ni, fcc Pd (ferromagnetic in r²SCAN, unlike the real metal; the moments lower that metal by about 10 meV per Pd atom) and fcc Al.", "Our list of phases has no other structure of this formula, so none was compared.", "r²SCAN can give a metal moments that are too large, or that the real one lacks, and can choose the wrong order."], "values": {"formation_energy_eV_per_atom": -0.222, "energy_above_hull_meV_per_atom": 39, "cohesive_energy_eV_per_atom": 4.38, "band_gap_eV": 0.0, "states_at_fermi_level_per_eV_per_atom": 0.75, "unenhanced_sommerfeld_coefficient_mJ_per_K2_per_mol_of_atoms": 1.78, "density_g_per_cm3": 10.62, "volume_Å3_per_atom": 14.16, "magnetic_order": "ferromagnetic", "kind_of_order_is_decided_in_this_method": true, "net_moment_μB_per_formula_unit": 3.34, "dimensions_of_bonding": 3, "is_polar": false, "nearest_neighbours_Å": {"Ni–Pd": 2.57, "Pd–Al": 2.63}, "neighbours": {"Ni": "10 Pd at 2.57 to 2.78 Å and 2 Ni at 2.78 Å [cuboctahedron]", "Pd1": "3 Ni (1 at 2.66 and 2 at 2.67 Å), 8 Pd at 2.69 to 2.83 Å and 1 Al at 2.72 Å [cuboctahedron]", "Pd2": "3 Ni (1 at 2.61 and 2 at 2.78 Å), 1 Al at 2.63 Å and 8 Pd at 2.70 to 2.74 Å [cuboctahedron]", "Pd3": "3 Ni (1 at 2.57 and 2 at 2.64 Å), 7 Pd at 2.69 to 2.77 Å and 2 Al at 2.82 Å [cuboctahedron]", "Pd4": "2 Al at 2.69 Å, 9 Pd at 2.71 to 2.80 Å and 1 Ni at 2.71 Å [cuboctahedron]", "Al": "12 Pd at 2.63 to 2.82 Å [cuboctahedron]"}, "shortest_distances_of_other_pairs_Å": {"Ni–Al": 3.8, "Al–Al": 3.92}, "lowest_mixture_of_other_formulas": [{"formula": "Pd5Al", "space_group": "Pnma", "share_of_atoms": 0.545, "formation_energy_eV_per_atom": -0.463, "structure_is_from": "the Materials Project"}, {"formula": "NiPd3", "space_group": "P4/mmm", "share_of_atoms": 0.364, "formation_energy_eV_per_atom": -0.023, "structure_is_by_analogy": true}, {"formula": "Ni", "share_of_atoms": 0.091}], "energy_above_that_mixture_meV_per_atom": 39}, "structure": {"cell": {"a": 13.709, "b": 3.923, "c": 6.016, "beta": 105.65}, "sites": [["Ni", "4i", 0.2745, 0, 0.3604], ["Pd", "4i", 0.0967, 0, 0.4586], ["Pd", "4i", 0.1796, 0, 0.9218], ["Pd", "4i", 0.3548, 0, 0.7988], ["Pd", "4i", 0.4567, 0, 0.263], ["Al", "2a", 0, 0, 0]], "relaxed_in": "r²SCAN", "before_relaxation": {"source": "a calculated one from the Alexandria database", "space_group": "C2/m", "cell": {"a": 13.817, "b": 3.943, "c": 6.107, "beta": 105.93}, "sites": [["Ni", "4i", 0.2748, 0, 0.3648], ["Pd", "4i", 0.0968, 0, 0.4559], ["Pd", "4i", 0.1801, 0, 0.9183], ["Pd", "4i", 0.3579, 0, 0.8045], ["Pd", "4i", 0.4551, 0, 0.2657], ["Al", "2a", 0, 0, 0]]}}, "run_times": {"relaxation_and_ground_state": ["The learned potential PET-OMat, first guess at the structure, which DFT may not use (11 atoms): 9 s on 4 vCPUs (Intel Xeon).", "r²SCAN single point, 2 runs (11 atoms): 21 s (72 k-points, spin-polarised) and 21 s (336 k-points, light settings) on 4 vCPUs (AMD EPYC).", "r²SCAN single point, 20 runs (spin-polarised): from 14 s (11 atoms, 336 k-points, light settings) to 77 s (11 atoms, 600 k-points) on 16 vCPUs, summing to 13 min.", "r²SCAN relaxation, 3 runs (spin-polarised): from 22 s (11 atoms, 240 k-points, 5 steps) to 76 s (22 atoms, 320 k-points, 4 steps) on 16 vCPUs (AMD EPYC), summing to 2.2 min.", "r²SCAN single point with band energies (11 atoms, 640 k-points, bands at 404 k-points, spin-polarised): 70 s on 16 vCPUs (Intel Xeon).", "Together these used 4.5 vCPU-hours."]}}